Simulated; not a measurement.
{"formula": "CdZn(SCN)4", "space_group": "I-4", "property": "surface energy and band edges", "of": {"face": "(2 1 1)", "terminations": ["half a plane of S, with Cd at 0.35 Å beneath it as cut", "half a plane of S, with SCN at 0.72 Å beneath it as cut"]}, "method": {"name": "r²SCAN on a slab", "program": "dft"}, "notes": ["The cut leaves half of one plane on each side, and a face that ends in a whole plane can have very different values.", "The cut breaks 2.4 Cd–S (2.58 Å) and 1.2 Zn–N (1.95 Å) bonds per nm², for the two new faces together.", "The slab's two sides differ, so its energy and stress are their means, and any pair of numbers is in the order of the terminations.", "The slab is bare and stoichiometric. A learned potential (PET-OMat) chose its cut.", "The remaining notes are on the crystal's structure and ground state.", "The gap in r²SCAN is typically 20 to 30% too narrow, by our tests."], "caution": "Some of these results are doubtful; see the notes after them.", "values": {"mean_surface_energy_J_per_m2": null, "ionisation_energy_eV": null, "electron_affinity_eV": null}, "structure": {"cell": {"a": 11.116, "c": 4.548}, "sites": [["Cd", "2a", 0, 0, 0], ["Zn", "2c", 0, 0.5, 0.25], ["C", "8g", 0.0734, 0.2753, 0.8849], ["N", "8g", 0.0441, 0.3611, 0.0131], ["S", "8g", 0.1179, 0.1571, 0.6993]], "relaxed_in": "r²SCAN", "starting_structure": "a measured one from the Crystallography Open Database", "slab": {"atoms": 84, "thickness_A": 20.1, "surface_cell": {"a": 8.18, "b": 10.41, "gamma": 100.5}}}, "ground_state": {"method": "r²SCAN", "program": "dft", "energy_above_hull_meV_per_atom": 271, "magnetic_order": "none"}, "notes_on_the_results": {"notes": ["As cut, the slab has an electric field inside, from a polar cut or from charge that passes between its sides, and it wasn't relaxed. Another termination of this face needn't have one. Such a field tilts a slab's levels, and makes its energy depend on its thickness. So its figures are unreliable, and none is given as a value."], "on_the_method": {"known_error": "None applies, since it gives no value."}}, "run_times": {"this_property": ["The learned potential PET-OMat, first guess at the structure, which DFT may not use (14 atoms): 10 s on 4 vCPUs (AMD EPYC).", "The learned potential PET-OMat, screening and relaxations of candidate slabs, 5 runs (at most 128 atoms): from 2.9 min (1 face) to 9.4 min (12 faces) on 16 vCPUs, summing to 25 min.", "r²SCAN single point, 19 runs: from 26 s (42 atoms, 10 k-points, cell with vacuum) to 9.2 min (84 atoms, 42 k-points, cell with vacuum) on 16 vCPUs, summing to 58 min.", "r²SCAN single point, 5 runs (14 atoms): from 18 s (50 k-points) to 33 s (54 k-points) on 4 vCPUs (Intel Xeon), summing to 2.0 min.", "r²SCAN relaxation in a fixed cell (42 atoms, 8 k-points, cell with vacuum, 20 steps): 1.8 min on 16 vCPUs (Intel Xeon).", "r²SCAN single point with band energies (14 atoms, 24 k-points, bands at 1 k-point): 14 s on 4 vCPUs (Intel Xeon).", "HSE06 single point (14 atoms, 24 k-points): 16 s on 16 vCPUs (Intel Xeon).", "Together these used 23 vCPU-hours.", "These runs were for 8 cuts of its faces together."]}}